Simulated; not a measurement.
{"formula": "TiNi4Rh", "space_group": "F-43m", "property": "Bader charges", "method": {"name": "r²SCAN, with Bader's analysis of the density", "program": "our DFT code", "known_error": "In our tests on over 100 crystals, our DFT code's and VASP's mean charges of an element differed by 0.01 e in the median, and by about 0.3 e at most, in perchlorates, where our DFT code's match a calculation with all the electrons."}, "notes": ["A Bader charge is not an oxidation state: in a salt it's usually smaller, and in an alloy it also counts how the atoms share the space.", "Our own script averages the atoms' charges, and gives any maximum of the density on a bond between two like atoms of a non-metal or metalloid to those atoms.", "Electrons between the atoms, as in an electride, count as an atom's unless the density has a maximum there.", "The remaining notes are on the crystal's structure and ground state.", "r²SCAN can give a metal moments that are too large, or that the real one lacks, and can choose the wrong order."], "caution": "The crystal's structure or ground state is in some doubt; see the notes after the results.", "structure": {"cell": {"a": 6.575}, "sites": [["Ti", "4a", 0, 0, 0], ["Ni", "16e", 0.6242, 0.6242, 0.6242], ["Rh", "4c", 0.25, 0.25, 0.25]], "relaxed_in": "r²SCAN", "starting_structure": "a calculated one from the Alexandria database"}, "values": {"mean_charges_e": {"Ti": 1.57, "Ni": -0.25, "Rh": -0.56}, "mean_basin_volumes_Å3": {"Ti": 9.4, "Ni": 11.2, "Rh": 16.7}}, "ground_state": {"method": "r²SCAN", "program": "our DFT code", "energy_above_hull_meV_per_atom": 83, "magnetic_order": "ferrimagnetic"}, "notes_on_the_results": {"notes": ["The remaining notes are on the crystal's structure and ground state.", "The ground state leaves out spin–orbit coupling, which is strong on Rh, and can change or remove the moments, and with them the order and any gap."]}, "run_times": {"this_property": ["Our DFT code, r²SCAN single point with Bader charges (6 atoms, 11×11×11 k-mesh, spin-polarised): 67 s on 4 vCPUs (Intel Xeon)."]}}